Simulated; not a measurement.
{"series": "The ions of Nb(OMe)ₙ, in the gas", "what_changes": "the number of OMe ligands, n", "about": "These values are gathered from the members' own records, and the series may have further members that aren't given here. A pair of members is compared in the methods that have both. The methods disagree on it if two put it in opposite orders, each by more than any stated margin, and it's otherwise too close to tell if one is within that margin. Signs are counted likewise. A percentage is null where the mean size is within the margin. Agreement between methods doesn't show that they're right.", "quantities": [{"quantity": "the vertical ionisation energy, in eV", "methods_and_checks": ["Single points in PySCF, in a triple-zeta basis with diffuse functions (quadruple zeta for CCSD(T)), on ωB97X-D3(BJ) structures, with a shared spin–orbit shift and, unless the value is vertical, zero-point energy. A member may never have been made. The check that follows covers only the members that are marked as within it. On 24 measured vertical ionisation energies of transition metals' compounds (d⁰ and d¹⁰ halides and oxides, metallocenes and two carbonyls), ωB97M-V is off by a mean of 0.22 eV (2.3%), which passes the limit of 5% that was set beforehand, as do its trends."], "members": [{"member": "Nb(OMe)", "ωB97M-V": 6.47, "PBE0-D3(BJ)": 6.61, "r²SCAN-D4": 6.65, "B2GP-PLYP-D3(BJ)": 6.47, "CCSD(T)": 6.56}, {"member": "Nb(OMe)2", "ωB97M-V": 6.65, "PBE0-D3(BJ)": 6.82, "r²SCAN-D4": 7.01, "B2GP-PLYP-D3(BJ)": 6.73, "CCSD(T)": 6.87}, {"member": "Nb(OMe)3", "ωB97M-V": 5.89, "PBE0-D3(BJ)": 5.62, "r²SCAN-D4": 5.45, "B2GP-PLYP-D3(BJ)": 5.67, "CCSD(T)": 5.82}], "agreement": {"margin": 0.05, "all methods": {"on_each_member's_sign": {"agree": 3, "disagree": 0}, "on_each_pair's_order": {"agree": 3, "disagree": 0}}, "PBE0-D3(BJ) against ωB97M-V": {"on_each_member's_sign": {"agree": 3, "disagree": 0}, "on_each_pair's_order": {"agree": 3, "disagree": 0}, "mean_difference": 0.0133, "mean_absolute_difference_as_percent_of_the_mean_size": 3.1, "mean_absolute_difference_in_changes_between_members_as_percent_of_their_mean_size": 57.9}, "r²SCAN-D4 against ωB97M-V": {"on_each_member's_sign": {"agree": 3, "disagree": 0}, "on_each_pair's_order": {"agree": 3, "disagree": 0}, "mean_difference": 0.0333, "mean_absolute_difference_as_percent_of_the_mean_size": 5.2, "mean_absolute_difference_in_changes_between_members_as_percent_of_their_mean_size": 105.3}, "B2GP-PLYP-D3(BJ) against ωB97M-V": {"on_each_member's_sign": {"agree": 3, "disagree": 0}, "on_each_pair's_order": {"agree": 3, "disagree": 0}, "mean_difference": -0.0467, "mean_absolute_difference_as_percent_of_the_mean_size": 1.6, "mean_absolute_difference_in_changes_between_members_as_percent_of_their_mean_size": 39.5}, "CCSD(T) against ωB97M-V": {"on_each_member's_sign": {"agree": 3, "disagree": 0}, "on_each_pair's_order": {"agree": 3, "disagree": 0}, "mean_difference": 0.08, "mean_absolute_difference_as_percent_of_the_mean_size": 2.0, "mean_absolute_difference_in_changes_between_members_as_percent_of_their_mean_size": 38.2}}}, {"quantity": "the adiabatic ionisation energy, in eV", "methods_and_checks": ["Single points in PySCF, in a triple-zeta basis with diffuse functions (quadruple zeta for CCSD(T)), on ωB97X-D3(BJ) structures, with a shared spin–orbit shift and, unless the value is vertical, zero-point energy. A member may never have been made. Each ion has the lowest form that any start reached. Other isomers weren't searched for, and may lie lower. The check that follows covers only the members that are marked as within it. On 23 measured adiabatic ionisation energies of transition metals' compounds (small oxides, carbonyls, Cp compounds and three monofluorides), ωB97M-V is off by a mean of 0.22 eV (2.9%), which passes the limit of 5% that was set beforehand, as do its trends."], "members": [{"member": "Nb(OMe)", "ωB97M-V": 6.07, "PBE0-D3(BJ)": 6.17, "r²SCAN-D4": 6.21, "B2GP-PLYP-D3(BJ)": 5.97, "CCSD(T)": 6.03}, {"member": "Nb(OMe)2", "ωB97M-V": 6.58, "PBE0-D3(BJ)": 6.76, "r²SCAN-D4": 6.97, "B2GP-PLYP-D3(BJ)": 6.66, "CCSD(T)": 6.8}, {"member": "Nb(OMe)3", "ωB97M-V": 5.8, "PBE0-D3(BJ)": 5.55, "r²SCAN-D4": 5.41, "B2GP-PLYP-D3(BJ)": 5.59, "CCSD(T)": 5.73}], "agreement": {"margin": 0.05, "all methods": {"on_each_member's_sign": {"agree": 3, "disagree": 0}, "on_each_pair's_order": {"agree": 3, "disagree": 0}}, "PBE0-D3(BJ) against ωB97M-V": {"on_each_member's_sign": {"agree": 3, "disagree": 0}, "on_each_pair's_order": {"agree": 3, "disagree": 0}, "mean_difference": 0.01, "mean_absolute_difference_as_percent_of_the_mean_size": 2.9, "mean_absolute_difference_in_changes_between_members_as_percent_of_their_mean_size": 55.1}, "r²SCAN-D4 against ωB97M-V": {"on_each_member's_sign": {"agree": 3, "disagree": 0}, "on_each_pair's_order": {"agree": 3, "disagree": 0}, "mean_difference": 0.0467, "mean_absolute_difference_as_percent_of_the_mean_size": 5.0, "mean_absolute_difference_in_changes_between_members_as_percent_of_their_mean_size": 100.0}, "B2GP-PLYP-D3(BJ) against ωB97M-V": {"on_each_member's_sign": {"agree": 3, "disagree": 0}, "on_each_pair's_order": {"agree": 3, "disagree": 0}, "mean_difference": -0.0767, "mean_absolute_difference_as_percent_of_the_mean_size": 2.1, "mean_absolute_difference_in_changes_between_members_as_percent_of_their_mean_size": 37.2}, "CCSD(T) against ωB97M-V": {"on_each_member's_sign": {"agree": 3, "disagree": 0}, "on_each_pair's_order": {"agree": 3, "disagree": 0}, "mean_difference": 0.0367, "mean_absolute_difference_as_percent_of_the_mean_size": 1.8, "mean_absolute_difference_in_changes_between_members_as_percent_of_their_mean_size": 37.2}}}, {"quantity": "the adiabatic electron affinity, in eV", "methods_and_checks": ["Single points in PySCF, in a triple-zeta basis with diffuse functions (quadruple zeta for CCSD(T)), on ωB97X-D3(BJ) structures, with a shared spin–orbit shift and, unless the value is vertical, zero-point energy. A member may never have been made. Each ion has the lowest form that any start reached. Other isomers weren't searched for, and may lie lower. The check that follows covers only the members that are marked as within it. On 36 measured adiabatic electron affinities of transition metals' compounds (mostly oxides and carbonyls, with only two halides), ωB97M-V is off by a mean of 0.20 eV (9.8%), which passes the limit of 12% that was set beforehand, as do its trends."], "members": [{"member": "Nb(OMe)", "ωB97M-V": 0.7, "PBE0-D3(BJ)": 0.5, "r²SCAN-D4": 0.47, "B2GP-PLYP-D3(BJ)": 0.61, "CCSD(T)": 0.83}, {"member": "Nb(OMe)2", "note": "In the reference determinant of B2GP-PLYP-D3(BJ), Nb(OMe)2⁻ is a mixture of spins (⟨S²⟩ is 2.31, against 2.00 for a pure triplet), which makes B2GP-PLYP-D3(BJ) less sure.", "ωB97M-V": 0.57, "PBE0-D3(BJ)": 0.31, "r²SCAN-D4": 0.25, "B2GP-PLYP-D3(BJ)": 0.4, "CCSD(T)": 0.54}, {"member": "Nb(OMe)3", "note": "In the reference determinant of CCSD(T), Nb(OMe)3⁻ is a mixture of spins (⟨S²⟩ is 0.97, against 0.75 for a pure doublet), which makes CCSD(T) and B2GP-PLYP-D3(BJ) less sure.", "ωB97M-V": 0.01, "PBE0-D3(BJ)": 0.14, "r²SCAN-D4": 0.21, "B2GP-PLYP-D3(BJ)": -0.16, "CCSD(T)": 0.04}], "agreement": {"margin": 0.05, "all methods": {"on_each_member's_sign": {"agree": 2, "disagree": 1}, "on_each_pair's_order": {"agree": 2, "disagree": 0, "too_close_to_tell": 1}}, "PBE0-D3(BJ) against ωB97M-V": {"on_each_member's_sign": {"agree": 2, "disagree": 0, "too_close_to_tell": 1}, "on_each_pair's_order": {"agree": 3, "disagree": 0}, "mean_difference": -0.11, "mean_absolute_difference_as_percent_of_the_mean_size": 46.1, "mean_absolute_difference_in_changes_between_members_as_percent_of_their_mean_size": 56.5}, "r²SCAN-D4 against ωB97M-V": {"on_each_member's_sign": {"agree": 2, "disagree": 0, "too_close_to_tell": 1}, "on_each_pair's_order": {"agree": 2, "disagree": 0, "too_close_to_tell": 1}, "mean_difference": -0.117, "mean_absolute_difference_as_percent_of_the_mean_size": 58.6, "mean_absolute_difference_in_changes_between_members_as_percent_of_their_mean_size": 75.4}, "B2GP-PLYP-D3(BJ) against ωB97M-V": {"on_each_member's_sign": {"agree": 2, "disagree": 0, "too_close_to_tell": 1}, "on_each_pair's_order": {"agree": 3, "disagree": 0}, "mean_difference": -0.143, "mean_absolute_difference_as_percent_of_the_mean_size": 33.6, "mean_absolute_difference_in_changes_between_members_as_percent_of_their_mean_size": 11.6}, "CCSD(T) against ωB97M-V": {"on_each_member's_sign": {"agree": 2, "disagree": 0, "too_close_to_tell": 1}, "on_each_pair's_order": {"agree": 3, "disagree": 0}, "mean_difference": 0.0433, "mean_absolute_difference_as_percent_of_the_mean_size": 14.8, "mean_absolute_difference_in_changes_between_members_as_percent_of_their_mean_size": 23.2}}}, {"quantity": "the peak of the total cross section for ionisation by electrons, in Å²", "methods_and_checks": ["The binary-encounter-Bethe (BEB) model, on PySCF's Hartree–Fock orbitals with its threshold moved to DFT's ionisation energy, or on G₀W₀'s levels from ωB97X-D3(BJ). Both have core potentials beyond Ne. On 1 measured peak cross section of a transition metal's compound, BEB on Hartree–Fock's levels is off by 0.30 Å² (2.0%), but that is too few to judge."], "members": [{"member": "Nb(OMe)", "BEB on Hartree–Fock's levels": 10.4, "BEB on G₀W₀'s levels": 12.2}, {"member": "Nb(OMe)2", "BEB on Hartree–Fock's levels": 13.9, "BEB on G₀W₀'s levels": 16.3}, {"member": "Nb(OMe)3", "BEB on Hartree–Fock's levels": 18.4, "BEB on G₀W₀'s levels": 21.3}], "agreement": {"BEB on G₀W₀'s levels against BEB on Hartree–Fock's levels": {"on_each_member's_sign": {"agree": 3, "disagree": 0}, "on_each_pair's_order": {"agree": 3, "disagree": 0}, "mean_difference": 2.37, "mean_absolute_difference_as_percent_of_the_mean_size": 16.6, "mean_absolute_difference_in_changes_between_members_as_percent_of_their_mean_size": 13.8}}}, {"quantity": "the mean static electronic polarisability, in Å³", "methods_and_checks": ["ωB97M-V without its VV10 term, in PySCF, with all electrons in x2c-TZVPPall and diffuse functions. The polarisability is the electronic part alone, from the dipole in small static fields. The check that follows covers only the members that are marked as within it. On 16 measured polarisabilities (of hydrides, halides, three metallocenes and OsO4), ωB97M-V is off by a mean of 0.31 Å³ (3.6%), which passes the limit of 6% that was set beforehand, as do its trends."], "members": [{"member": "Nb(OMe)", "ωB97M-V": 15.7}, {"member": "Nb(OMe)2", "ωB97M-V": 14.4}, {"member": "Nb(OMe)3", "ωB97M-V": 17.0}]}]}